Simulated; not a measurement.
{"formula": "HgMnBr4", "space_group": "R-3m", "property": "magnetic ground state among collinear orders", "method": {"name": "r²SCAN+U+rVV10 (U = 1.7 eV on Mn)", "program": "dft", "known_error": "On oxides and halides with a U in our tests, it told rightly whether a magnet has a net moment or is an antiferromagnet in 158 of 184, missed measured ordered moments by 0.3 μB on average, and gave an order to 10 of 11 that really have none. Its competing phases and elements may have used any of our builds. Put on one zero, their energies agreed within 0.13 meV per atom in nine of ten, but about one magnetic run in fifty ended in another state."}, "notes": ["The moments are spins alone, and a site's is that within a sphere whose radius is about 0.4 of its atom's shortest bond.", "A label such as Br1 counts that element's sites, in the structure's order.", "The values with spin–orbit coupling rest on a further run, with no atom moved and the spins started along c. All the others leave it out.", "In our tests on five chlorides and bromides, the gap in r²SCAN with a U was up to 1.5 eV too narrow.", "With spin–orbit coupling a gap in r²SCAN+U+rVV10 is usually too narrow, so it needn't be nearer the real one than the gap without."], "caution": "Some of these results are doubtful; see the notes after them.", "structure": {"cell": {"a": 3.942, "c": 37.706}, "sites": [["Hg", "3a", 0, 0, 0], ["Mn", "3b", 0, 0, 0.5], ["Br", "6c", 0, 0, 0.206], ["Br", "6c", 0, 0, 0.3769]], "relaxed_in": "r²SCAN+U+rVV10 (U = 1.7 eV on Mn)", "starting_structure": "a calculated one, made by putting other elements into a structure from the Materials Project or the Crystallography Open Database and relaxing it with the learned potential PET-OMat"}, "values": {"magnetic_order": "ferromagnetic", "kind_of_order_is_decided_in_this_method": false, "net_moment_μB_per_formula_unit": 5.0, "magnetisation_T": 0.34, "site_moments_μB": {"Mn": 4.59, "Br1": 0.06}, "with_spin_orbit": {"sizes_of_spin_moments_μB": {"Mn": 4.59}, "net_spin_moment_μB_per_formula_unit": 5.0}, "without_it_on_the_same_k_points": {"sizes_of_spin_moments_μB": {"Mn": 4.59}, "net_spin_moment_μB_per_formula_unit": 5.0}, "list_of_orders": [{"order": "spins opposed in none of the Mn–Mn pairs at 3.94 Å and all at 12.77 Å", "energy_meV_per_magnetic_atom": 0.0}, {"order": "parallel spins", "energy_meV_per_magnetic_atom": 0}, {"order": "spins opposed in none of the Mn–Mn pairs at 3.94 Å and half at 12.77 Å", "energy_meV_per_magnetic_atom": 0.0}, {"order": "spins opposed in 1/3 of the Mn–Mn pairs at 3.94 Å and 1/6 at 12.77 Å", "energy_meV_per_magnetic_atom": 1.0}]}, "ground_state": {"method": "r²SCAN+U+rVV10", "program": "dft", "energy_above_hull_meV_per_atom": 15}, "notes_on_the_results": {"notes": ["By their coarse meshes of k-points, the list's energies can be several meV off.", "The magnetic order is undecided, since the lowest states are too close to rank with confidence. One of them has opposed spins and no net moment, and the values are for another.", "This is the lowest state found from ten collinear starts. The list's distances and energies, per Mn, are from rougher runs with fewer k-points, on the structure relaxed from parallel spins. With the full k-points, and relaxed only where that promised a gain, the best other state lies within 0.1 meV per Mn of it. In the rougher runs, an opposed order at +1.0 meV per Mn has a gap in r²SCAN+U+rVV10 that is 0.11 eV wider than parallel spins'. The list leaves out further states, from +3.0 up."]}}